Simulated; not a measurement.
{"formula": "CuIrF6", "space_group": "P-1", "property": "a calculation that gave no result", "of": {"calculation": "magnetocrystalline anisotropy", "settings": {"functional": "r2SCAN", "self-consistent": false}}, "method": {"name": "magnetocrystalline anisotropy, for the crystal as relaxed in r²SCAN+U (U = 3 eV on Cu)", "program": "dft"}, "notes": ["The remaining notes are on the crystal's structure and ground state.", "The magnetic orders were compared without spin–orbit coupling, which is strong on Ir, and can change which is lowest.", "r²SCAN+U can choose the wrong magnetic order, or give one to a crystal that really has none.", "Where Cu is beyond divalent, the gap and the moments can be false: r²SCAN with a U gave both to LaCuO₃, whose films are paramagnetic metals (Wang et al., arXiv:2504.07369, 2025).", "With a U, an order of the d orbitals can distort a crystal far more than it really does."], "caution": "The crystal's structure or ground state is in some doubt; see the notes after the results.", "structure": {"cell": {"a": 4.856, "b": 5.008, "c": 5.35, "alpha": 62.74, "beta": 65.23, "gamma": 61.19}, "sites": [["Cu", "1a", 0, 0, 0], ["Ir", "1h", 0.5, 0.5, 0.5], ["F", "2i", 0.113, 0.4019, 0.7399], ["F", "2i", 0.2462, 0.9043, 0.2467], ["F", "2i", 0.4179, 0.7322, 0.7417]], "relaxed_in": "r²SCAN+U (U = 3 eV on Cu)", "starting_structure": "a calculated one, made by putting other elements into a structure from the Materials Project or the Crystallography Open Database and relaxing it with the learned potential PET-OMat"}, "ground_state": {"method": "r²SCAN+U", "program": "dft", "energy_above_hull_meV_per_atom": 0, "magnetic_order": "ferromagnetic", "kind_of_order_is_decided_in_this_method": false}, "notes_on_the_results": {"notes": ["The anisotropy is not settled, since second variation couldn't be solved, and self-consistent runs alone aren't made for an order of so low a symmetry. The finest k-mesh has 180 points, with a smearing of 0.05 eV.", "The remaining notes are on the crystal's structure and ground state.", "The crystal's relaxation began in space group R-3 with 8 atoms in the primitive cell, and didn't keep that symmetry.", "The magnetic order is undecided, since the lowest states are too close to rank with confidence.", "The gap depends on the order: in r²SCAN+U and on the same k-points, another state, with opposed spins and no net moment, has a gap that is 0.13 eV wider.", "The crystal has moments on Ir, which has no U, and in our tests on such compounds the gap in r²SCAN+U was typically a third of HSE06's."]}, "run_times": {"this_calculation": ["r²SCAN single point with force-theorem magnetic anisotropy, stopped by an error (8 atoms, 180 k-points, spin-polarised): 26 s on 16 vCPUs (AMD EPYC).", "r²SCAN single point (8 atoms, 180 k-points, spin-polarised): 40 s on 4 vCPUs (AMD EPYC).", "pymatgen, Ewald sums of magnetic dipoles: 1 s on 4 vCPUs (AMD EPYC).", "Together these used 9.7 vCPU-minutes."]}}